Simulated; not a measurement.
{"series": "A metal's adatom takes a ligand from the terrace and desorbs (the metal and its face: Ni on Ni(111); the element that it takes: Cl; its other ligands, which are O atoms: 0; the atoms of that element on the cell's terrace: 1)", "what_changes": "the atoms of that element that it already has", "about": "These values are gathered from the members' own records, and the series may have further members that aren't given here. A pair of members is compared in the methods that have both. The methods disagree on it if two put it in opposite orders, each by more than any stated margin, and it's otherwise too close to tell if one is within that margin. Signs are counted likewise. A percentage is null where the mean size is within the margin. Agreement between methods doesn't show that they're right.", "quantities": [{"quantity": "the barrier to the ligand's uptake, from the lowest earlier minimum, in eV", "methods_and_checks": ["Plane-wave PAW DFT on slabs in the DFT code, with no zero-point terms. A learned potential proposed the structures, r²SCAN+rVV10 converged them, and any other method is a single point on those. This sort of step hasn't been checked against measurements. In a related check of 14 measured bonds of H, O, Cl and I atoms to metals, r²SCAN+rVV10 overbound by a mean 12% (28% in the four with a halogen), where RPBE erred by 5%. The methods' agreement is therefore also counted without them. Each member's path starts from just one arrangement. So a difference of several tenths of an eV, or as much as a barrier itself, may only reflect the side from which the ligand comes, or a missed path."], "members": [{"member": "0", "note": "Its own record lists a doubt. The barrier counts from before a move of 2.8 Å to the path's start, whose own saddle wasn't located. ", "r²SCAN+rVV10": 0.17, "rev-vdW-DF2": 0.2, "RPBE": 0.21}, {"member": "1", "note": "Its own record lists a doubt. The barrier counts from before a move of 2.2 Å to the path's start, whose own saddle wasn't located. ", "r²SCAN+rVV10": 0.18, "rev-vdW-DF2": 0.15, "RPBE": 0.16}], "agreement": {"margin": 0.03, "rev-vdW-DF2 against r²SCAN+rVV10": {"on_each_member's_sign": {"agree": 2, "disagree": 0}, "on_each_pair's_order": {"agree": 0, "disagree": 0, "too_close_to_tell": 1}, "mean_difference": 0.0, "mean_absolute_difference_as_percent_of_the_mean_size": 17.1, "mean_absolute_difference_in_changes_between_members_as_percent_of_their_mean_size": null}, "RPBE against r²SCAN+rVV10": {"on_each_member's_sign": {"agree": 2, "disagree": 0}, "on_each_pair's_order": {"agree": 0, "disagree": 0, "too_close_to_tell": 1}, "mean_difference": 0.01, "mean_absolute_difference_as_percent_of_the_mean_size": 17.1, "mean_absolute_difference_in_changes_between_members_as_percent_of_their_mean_size": null}}}, {"quantity": "the reaction energy of the ligand's uptake, to the lowest adsorbed product found, in eV", "methods_and_checks": ["Plane-wave PAW DFT on slabs in the DFT code, with no zero-point terms. A learned potential proposed the structures, r²SCAN+rVV10 converged them, and any other method is a single point on those. This sort of step hasn't been checked against measurements. In a related check of 14 measured bonds of H, O, Cl and I atoms to metals, r²SCAN+rVV10 overbound by a mean 12% (28% in the four with a halogen), where RPBE erred by 5%. The methods' agreement is therefore also counted without them."], "members": [{"member": "0", "note": "Its own record lists a doubt.", "r²SCAN+rVV10": 0.0, "rev-vdW-DF2": -0.06, "RPBE": -0.18}, {"member": "1", "note": "Its own record lists a doubt.", "r²SCAN+rVV10": -0.05, "rev-vdW-DF2": -0.15, "RPBE": -0.21}], "agreement": {"margin": 0.03, "rev-vdW-DF2 against r²SCAN+rVV10": {"on_each_member's_sign": {"agree": 1, "disagree": 0, "too_close_to_tell": 1}, "on_each_pair's_order": {"agree": 1, "disagree": 0}, "mean_difference": -0.08, "mean_absolute_difference_as_percent_of_the_mean_size": null, "mean_absolute_difference_in_changes_between_members_as_percent_of_their_mean_size": 80.0}, "RPBE against r²SCAN+rVV10": {"on_each_member's_sign": {"agree": 1, "disagree": 0, "too_close_to_tell": 1}, "on_each_pair's_order": {"agree": 0, "disagree": 0, "too_close_to_tell": 1}, "mean_difference": -0.17, "mean_absolute_difference_as_percent_of_the_mean_size": null, "mean_absolute_difference_in_changes_between_members_as_percent_of_their_mean_size": 40.0}}}, {"quantity": "the desorption energy of the lowest adsorbed product found, in eV", "methods_and_checks": ["Plane-wave PAW DFT on slabs in the DFT code, with no zero-point terms. A learned potential proposed the structures, r²SCAN+rVV10 converged them, and any other method is a single point on those. This sort of step hasn't been checked against measurements. In a related check of 14 measured bonds of H, O, Cl and I atoms to metals, r²SCAN+rVV10 overbound by a mean 12% (28% in the four with a halogen), where RPBE erred by 5%. The methods' agreement is therefore also counted without them."], "members": [{"member": "0", "note": "Its own record lists a doubt.", "r²SCAN+rVV10": 3.63, "rev-vdW-DF2": 3.41, "RPBE": 2.51}, {"member": "1", "note": "Its own record lists a doubt.", "r²SCAN+rVV10": 3.2, "rev-vdW-DF2": 3.11, "RPBE": 1.85}], "agreement": {"margin": 0.03, "all methods but RPBE": {"on_each_member's_sign": {"agree": 2, "disagree": 0}, "on_each_pair's_order": {"agree": 1, "disagree": 0}}, "all methods": {"on_each_member's_sign": {"agree": 2, "disagree": 0}, "on_each_pair's_order": {"agree": 1, "disagree": 0}}, "rev-vdW-DF2 against r²SCAN+rVV10": {"on_each_member's_sign": {"agree": 2, "disagree": 0}, "on_each_pair's_order": {"agree": 1, "disagree": 0}, "mean_difference": -0.155, "mean_absolute_difference_as_percent_of_the_mean_size": 4.5, "mean_absolute_difference_in_changes_between_members_as_percent_of_their_mean_size": 30.2}, "RPBE against r²SCAN+rVV10": {"on_each_member's_sign": {"agree": 2, "disagree": 0}, "on_each_pair's_order": {"agree": 1, "disagree": 0}, "mean_difference": -1.24, "mean_absolute_difference_as_percent_of_the_mean_size": 36.2, "mean_absolute_difference_in_changes_between_members_as_percent_of_their_mean_size": 53.5}}}, {"quantity": "the reaction energy, to the product in the gas, in eV", "methods_and_checks": ["Plane-wave PAW DFT on slabs in the DFT code, with no zero-point terms. A learned potential proposed the structures, r²SCAN+rVV10 converged them, and any other method is a single point on those. This sort of step hasn't been checked against measurements. In a related check of 14 measured bonds of H, O, Cl and I atoms to metals, r²SCAN+rVV10 overbound by a mean 12% (28% in the four with a halogen), where RPBE erred by 5%. The methods' agreement is therefore also counted without them."], "members": [{"member": "0", "note": "Its own record lists a doubt.", "r²SCAN+rVV10": 3.62, "rev-vdW-DF2": 3.35, "RPBE": 2.33}, {"member": "1", "note": "Its own record lists a doubt.", "r²SCAN+rVV10": 3.14, "rev-vdW-DF2": 2.96, "RPBE": 1.64}], "agreement": {"margin": 0.03, "all methods but RPBE": {"on_each_member's_sign": {"agree": 2, "disagree": 0}, "on_each_pair's_order": {"agree": 1, "disagree": 0}}, "all methods": {"on_each_member's_sign": {"agree": 2, "disagree": 0}, "on_each_pair's_order": {"agree": 1, "disagree": 0}}, "rev-vdW-DF2 against r²SCAN+rVV10": {"on_each_member's_sign": {"agree": 2, "disagree": 0}, "on_each_pair's_order": {"agree": 1, "disagree": 0}, "mean_difference": -0.225, "mean_absolute_difference_as_percent_of_the_mean_size": 6.7, "mean_absolute_difference_in_changes_between_members_as_percent_of_their_mean_size": 18.7}, "RPBE against r²SCAN+rVV10": {"on_each_member's_sign": {"agree": 2, "disagree": 0}, "on_each_pair's_order": {"agree": 1, "disagree": 0}, "mean_difference": -1.4, "mean_absolute_difference_as_percent_of_the_mean_size": 41.3, "mean_absolute_difference_in_changes_between_members_as_percent_of_their_mean_size": 43.8}}}]}